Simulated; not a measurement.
{"material": "Ti₂Ga₃ on H-terminated diamond(110)", "family": "contacts to diamond", "design": {"semiconductor": "diamond", "face": "(110)", "contact": "Ti2Ga3", "termination": "H"}, "name": "Ti₂Ga₃ on H-terminated diamond(110)", "semiconductor": "diamond", "semiconductor_face": "(110)", "contact": "Ti2Ga3", "contact_structure": "relaxed from COD 1522704", "contact_space_group": "P4/m", "spin": "none, so any magnetic order is left out", "terminating_element": "H", "segregated_element": null, "method": "Periodic cells of alternating semiconductor and contact, each with two interfaces and its own orientation of the contact, which takes the strain. The learned potential PET-MAD chose each cell's endings and arrangement. Our DFT code then relaxed all but the semiconductor's middle in r²SCAN (PAW, 480 eV). A barrier joins r²SCAN's Fermi level to the bulk's HSE06 band edges through the electrostatic potential in that middle, with spin–orbit coupling in the valence edge. It and the interface energy are means of the cell's two interfaces. The interface energy is against the bulk semiconductor and the strained contact, whose strain energy is the learned potential's, at the chemical potentials given, which are in the middle of any range that is left free, and against the pure element for any added atoms. That with no reservoir has each cell at the potentials that favour it least, of those that the two crystals allow. A relaxation has settled once its forces are under 0.12 eV/Å and the next step promises under 0.03 eV, or once they are under 0.35 eV/Å and two steps have gained under 0.03 eV.", "check_against_measurements": {"summary": "This method failed its comparison with measurements on such contacts. Against published hole barriers of 38 contacts on bare or terminated diamond, it was 0.62 eV off (root mean square), and 0.31 eV too high on average. The difference between two contacts or terminations was 0.66 eV off, which ties with the 0.67 eV of predicting none. Compounds and interface energies are unchecked. That comparison came before terminated faces were made to keep their order, and a rerun of most of those cases was no better. The calculated gap is 5.30 eV, against a measured 5.47 (as quoted by Baumann and Nemanich, Journal of Applied Physics 83, 2072, 1998). So these values are this method's, and aren't known to be a real contact's.", "properties": {}}, "notes": ["every interface is clean and at 0 K; the search lets the outer 3 to 4 Å of each crystal mix, which for a reactive metal can take up most or all of the contact, as that may be only 11 Å thick", "the search is short and can miss the lowest arrangement, and the barriers have no image lowering or band bending", "the k-mesh is shifted to leave out the zone's centre, so states at a band's very edge aren't sampled; a negative barrier means that the Fermi level lies in the band, and its size is rough", "VASP supplied the band edges' small steps from the k-mesh to the true extrema, and the spin–orbit shift", "each face has one terminating atom for each of its outer atoms, and the search favoured arrangements that keep that layer on it under the contact"], "caution": "Some of these results are doubtful; see the notes after them.", "electron_barrier_eV": 4.87, "hole_barrier_eV": 0.42, "hse06_band_gap_eV": 5.3, "interface_energy_J_per_m2": 0.76, "interface_energy_with_no_reservoir_J_per_m2": 1.02, "values_are": "means over the cells", "cells_without_a_result": 0, "barrier_standard_error_eV": 0.1, "barrier_standard_error_is": "from the 0.14 eV by which such a contact's cells usually scatter", "chemical_potentials_against_the_elements_eV": {"C": 0.0, "Ti": -0.64, "Ga": -0.43}, "cells": [{"contact_face": "(111)", "contact_strains_percent": [3.8, -1.2], "area_angstrom2": 53.8, "formula": "C168H24Ga28Ti16", "electron_barrier_eV": 4.89, "hole_barrier_eV": 0.4, "interface_energy_J_per_m2": 0.76, "rough_electron_barriers_at_the_semiconductors_upper_and_lower_faces_from_the_field_in_its_middle_eV": [4.76, 5.02], "k_mesh": [4, 4, 1], "largest_force_eV_per_angstrom": 0.25, "relaxation_settled": true, "thickest_mixed_layer_angstrom": 0.0, "contact_atoms": 44, "contact_atoms_over_3.6_angstrom_from_the_semiconductors": 44, "structure_from_the_learned_potential": {"lattice_angstrom": [[-2.518, 7.121, 0.0], [-7.553, 0.0, 0.0], [-2.007, 2.557, 36.147]], "species": ["Ti", "Ga", "Ga", "Ti", "Ti", "Ga", "Ti", "Ga", "Ga", "Ga", "Ga", "H", "H", "H", "H", "H", "H", "H", "H", "H", "H", "H", "H", "C", "C", "C", "C", "C", "C", "C", "C", "C", "C", "C", "C", "C", "C", "C", "C", "C", "C", "C", "C", "C", "C", "C", "C", "C", "C", "C", "C", "C", "C", "C", "C", "C", "C", "C", "C", "C", "C", "C", "C", "C", "C", "C", "C", "C", "C", "C", "C", "C", "C", "C", "C", "C", "C", "C", "C", "C", "C", "C", "C", "C", "C", "C", "C", "C", "C", "C", "C", "C", "C", "C", "C", "C", "C", "C", "C", "C", "C", "C", "C", "C", "C", "C", "C", "C", "C", "C", "C", "C", "C", "C", "C", "C", "C", "C", "C", "C", "C", "C", "C", "C", "C", "C", "C", "C", "C", "C", "C", "C", "C", "C", "C", "C", "C", "C", "C", "C", "C", "C", "C", "C", "C", "C", "C", "C", "C", "C", "C", "C", "C", "C", "C", "C", "C", "C", "C", "C", "C", "C", "C", "C", "C", "C", "C", "C", "C", "C", "C", "C", "C", "C", "C", "C", "C", "C", "C", "C", "C", "C", "C", "C", "C", "C", "C", "C", "C", "C", "C", "H", "H", "H", "H", "H", "H", "H", "H", "H", "H", "H", "H", "Ga", "Ga", "Ga", "Ti", "Ga", "Ti", "Ga", "Ti", "Ga", "Ti", "Ga", "Ga", "Ga", "Ti", "Ga", "Ti", "Ga", "Ti", "Ga", "Ti", "Ga", "Ga", "Ga", "Ti", "Ga", "Ti", "Ga", "Ti", "Ga", "Ti", "Ga", "Ga", "Ga"], "cartesian_positions_angstrom": [[-3.651, 6.476, -13.566], [-1.865, 4.299, -13.258], [-8.454, 6.857, -12.511], [-7.928, 1.939, -12.589], [-6.71, 4.545, -12.353], [-5.265, 2.272, -11.735], [-3.169, 0.103, -11.684], [-4.318, 4.843, -11.262], [-2.709, 2.604, -11.03], [-3.094, 7.052, -10.87], [-8.976, 4.876, -10.682], [-1.266, 1.199, -7.807], [-6.299, 1.205, -7.813], [-7.557, 3.248, -7.811], [-7.561, 6.799, -7.81], [-5.032, 6.805, -7.806], [-6.304, 4.759, -7.81], [-2.524, 6.801, -7.811], [-5.037, 3.241, -7.816], [-3.783, 4.762, -7.811], [-2.525, 3.247, -7.804], [-3.785, 1.2, -7.804], [-8.821, 4.759, -7.804], [-5.04, 6.208, -6.892], [-6.3, 5.355, -6.893], [-7.561, 2.653, -6.894], [-1.266, 1.796, -6.892], [-5.043, 2.652, -6.895], [-6.302, 1.799, -6.895], [-7.56, 6.208, -6.892], [-2.525, 6.209, -6.893], [-3.783, 5.354, -6.893], [-2.524, 2.65, -6.889], [-8.819, 5.356, -6.889], [-3.784, 1.8, -6.891], [-2.523, 0.0, -5.666], [-7.559, 3.561, -5.663], [-5.039, 0.001, -5.665], [-1.264, 0.886, -5.662], [-5.042, 3.563, -5.666], [-6.299, 0.886, -5.663], [-6.302, 4.445, -5.662], [-7.558, 0.001, -5.665], [-2.523, 3.561, -5.662], [-3.781, 4.444, -5.663], [-8.818, 4.444, -5.661], [-3.781, 0.886, -5.662], [-5.04, 6.229, -4.406], [-7.554, 2.668, -4.406], [-2.521, 6.231, -4.406], [-7.56, 6.23, -4.404], [-6.3, 5.34, -4.405], [-5.036, 2.672, -4.407], [-3.777, 1.779, -4.405], [-2.52, 2.671, -4.405], [-1.262, 1.778, -4.403], [-3.78, 5.338, -4.406], [-6.294, 1.778, -4.405], [-8.817, 5.337, -4.406], [-7.553, 3.561, -3.147], [-1.259, 0.89, -3.147], [-5.036, 0.0, -3.147], [-8.812, 4.451, -3.147], [-5.036, 3.561, -3.147], [-6.294, 0.89, -3.147], [-2.518, 0.0, -3.147], [-6.294, 4.451, -3.147], [-2.518, 3.561, -3.147], [-3.777, 0.89, -3.147], [0.0, 0.0, -3.147], [-3.777, 4.451, -3.147], [-6.294, 5.341, -1.888], [-7.553, 2.67, -1.888], [-3.777, 1.78, -1.888], [-7.553, 6.231, -1.888], [-3.777, 5.341, -1.888], [-5.036, 2.67, -1.888], [-1.259, 1.78, -1.888], [-5.036, 6.231, -1.888], [-8.812, 5.341, -1.888], [-2.518, 2.67, -1.888], [-6.294, 1.78, -1.888], [-2.518, 6.231, -1.888], [-2.518, 0.0, -0.629], [-6.294, 4.451, -0.629], [-2.518, 3.561, -0.629], [-3.777, 0.89, -0.629], [-7.553, 0.0, -0.629], [-3.777, 4.451, -0.629], [-7.553, 3.561, -0.629], [-1.259, 0.89, -0.629], [-5.036, 0.0, -0.629], [-8.812, 4.451, -0.629], [-5.036, 3.561, -0.629], [-6.294, 0.89, -0.629], [-1.259, 1.78, 0.629], [-5.036, 6.231, 0.629], [-8.812, 5.341, 0.629], [-2.518, 2.67, 0.629], [-6.294, 1.78, 0.629], [-2.518, 6.231, 0.629], [-6.294, 5.341, 0.629], [-7.553, 2.67, 0.629], [-3.777, 1.78, 0.629], [-7.553, 6.231, 0.629], [-3.777, 5.341, 0.629], [-5.036, 2.67, 0.629], [-7.553, 3.561, 1.888], [-1.259, 0.89, 1.888], [-5.036, 0.0, 1.888], [-8.812, 4.451, 1.888], [-5.036, 3.561, 1.888], [-6.294, 0.89, 1.888], [-2.518, 0.0, 1.888], [-6.294, 4.451, 1.888], [-2.518, 3.561, 1.888], [-3.777, 0.89, 1.888], [0.0, 0.0, 1.888], [-3.777, 4.451, 1.888], [-6.294, 5.341, 3.147], [-7.553, 2.67, 3.147], [-3.777, 1.78, 3.147], [-7.553, 6.231, 3.147], [-3.777, 5.341, 3.147], [-5.036, 2.67, 3.147], [-1.259, 1.78, 3.147], [-5.036, 6.231, 3.147], [-8.812, 5.341, 3.147], [-2.518, 2.67, 3.147], [-6.294, 1.78, 3.147], [-2.518, 6.231, 3.147], [-5.038, 3.561, 4.404], [-7.554, 3.561, 4.403], [-8.814, 4.451, 4.407], [-3.779, 4.451, 4.404], [-6.296, 4.452, 4.405], [-2.52, 3.561, 4.404], [-6.295, 0.886, 4.403], [-3.777, 0.891, 4.404], [-2.518, -0.0, 4.406], [-7.555, -0.002, 4.403], [-1.258, 0.89, 4.403], [-5.034, -0.002, 4.405], [-5.041, 2.672, 5.662], [-6.292, 5.341, 5.662], [-7.559, 2.671, 5.661], [-8.809, 5.345, 5.663], [-2.523, 2.672, 5.661], [-3.774, 5.342, 5.66], [-6.299, 1.778, 5.661], [-2.516, 6.233, 5.662], [-5.033, 6.23, 5.662], [-1.266, 1.78, 5.661], [-3.781, 1.78, 5.664], [-7.548, 6.232, 5.663], [-6.295, 4.454, 6.922], [-1.263, 0.891, 6.92], [-10.075, 7.12, 6.921], [-6.296, 0.889, 6.922], [-2.52, -0.003, 6.919], [-8.814, 4.455, 6.92], [-7.554, 3.562, 6.92], [-3.776, 4.452, 6.919], [-3.778, 0.89, 6.921], [-2.517, 3.559, 6.92], [-5.037, 3.561, 6.921], [-7.553, 7.119, 6.922], [-1.256, 1.784, 8.18], [-6.292, 1.787, 8.178], [-5.04, 6.228, 8.18], [-2.522, 6.227, 8.18], [-3.774, 1.786, 8.179], [-3.781, 5.343, 8.18], [-7.552, 2.67, 8.18], [-8.816, 5.344, 8.181], [-6.3, 5.344, 8.184], [-5.032, 2.67, 8.18], [-2.515, 2.667, 8.18], [-7.558, 6.229, 8.183], [-2.52, 0.023, 9.403], [-1.26, 0.873, 9.408], [-6.297, 0.878, 9.408], [-3.777, 0.878, 9.41], [-3.78, 4.431, 9.409], [-7.554, 0.021, 9.408], [-5.036, 0.024, 9.409], [-7.555, 3.578, 9.412], [-6.296, 4.43, 9.411], [-2.52, 3.579, 9.41], [-8.814, 4.432, 9.409], [-5.038, 3.578, 9.412], [-6.3, 1.476, 10.321], [-1.26, 1.464, 10.327], [-3.782, 5.031, 10.322], [-2.529, 6.544, 10.323], [-7.556, 2.98, 10.327], [-5.039, 6.552, 10.322], [-6.297, 5.026, 10.327], [-3.766, 1.475, 10.326], [-5.032, 2.987, 10.33], [-7.554, 6.547, 10.325], [-2.518, 2.975, 10.322], [-8.822, 5.025, 10.326], [-4.977, 6.667, 13.157], [-3.008, 4.029, 13.394], [-1.341, 1.844, 13.522], [-2.415, 6.586, 13.917], [-7.947, 4.401, 13.982], [-6.519, 2.126, 14.643], [-7.266, 6.984, 14.603], [-5.294, 4.739, 14.896], [-3.791, 2.309, 15.237], [-1.979, 0.204, 15.787], [-2.794, 4.984, 16.027], [-1.074, 2.645, 16.208], [-6.842, 0.25, 16.51], [-7.636, 5.032, 16.733], [-5.797, 2.94, 17.066], [-4.329, 0.575, 17.447], [-4.962, 5.391, 17.704], [-3.07, 3.13, 17.926], [-1.553, 0.799, 18.34], [-2.268, 5.787, 18.669], [-8.097, 3.441, 18.932], [-6.332, 1.053, 19.172], [-7.118, 5.811, 19.412], [-5.398, 3.45, 19.702], [-3.582, 1.319, 20.003], [-4.611, 6.099, 20.41], [-2.696, 3.847, 20.667], [-0.795, 1.548, 20.85], [-9.396, 6.302, 21.301], [-7.574, 4.214, 21.618], [-5.842, 1.857, 21.871], [-6.614, 6.598, 22.163], [-4.854, 4.262, 22.357]]}, "structure_relaxed_in_r2scan": {"lattice_angstrom": [[-2.518, 7.121, 0.0], [-7.553, 0.0, 0.0], [-2.008, 2.537, 36.027]], "species": ["Ti", "Ga", "Ga", "Ti", "Ti", "Ga", "Ti", "Ga", "Ga", "Ga", "Ga", "H", "H", "H", "H", "H", "H", "H", "H", "H", "H", "H", "H", "C", "C", "C", "C", "C", "C", "C", "C", "C", "C", "C", "C", "C", "C", "C", "C", "C", "C", "C", "C", "C", "C", "C", "C", "C", "C", "C", "C", "C", "C", "C", "C", "C", "C", "C", "C", "C", "C", "C", "C", "C", "C", "C", "C", "C", "C", "C", "C", "C", "C", "C", "C", "C", "C", "C", "C", "C", "C", "C", "C", "C", "C", "C", "C", "C", "C", "C", "C", "C", "C", "C", "C", "C", "C", "C", "C", "C", "C", "C", "C", "C", "C", "C", "C", "C", "C", "C", "C", "C", "C", "C", "C", "C", "C", "C", "C", "C", "C", "C", "C", "C", "C", "C", "C", "C", "C", "C", "C", "C", "C", "C", "C", "C", "C", "C", "C", "C", "C", "C", "C", "C", "C", "C", "C", "C", "C", "C", "C", "C", "C", "C", "C", "C", "C", "C", "C", "C", "C", "C", "C", "C", "C", "C", "C", "C", "C", "C", "C", "C", "C", "C", "C", "C", "C", "C", "C", "C", "C", "C", "C", "C", "C", "C", "C", "C", "C", "C", "C", "H", "H", "H", "H", "H", "H", "H", "H", "H", "H", "H", "H", "Ga", "Ga", "Ga", "Ti", "Ga", "Ti", "Ga", "Ti", "Ga", "Ti", "Ga", "Ga", "Ga", "Ti", "Ga", "Ti", "Ga", "Ti", "Ga", "Ti", "Ga", "Ga", "Ga", "Ti", "Ga", "Ti", "Ga", "Ti", "Ga", "Ti", "Ga", "Ga", "Ga"], "cartesian_positions_angstrom": [[-3.607, 6.483, -13.463], [-1.872, 4.319, -13.187], [-8.463, 6.872, -12.415], [-7.945, 2.005, -12.418], [-6.69, 4.562, -12.279], [-5.32, 2.225, -11.559], [-3.131, 0.106, -11.558], [-4.289, 4.849, -11.12], [-2.794, 2.603, -10.999], [-3.051, 7.054, -10.796], [-8.949, 4.779, -10.662], [-1.251, 1.207, -7.816], [-6.304, 1.209, -7.811], [-7.549, 3.251, -7.815], [-7.546, 6.801, -7.819], [-5.03, 6.802, -7.818], [-6.293, 4.766, -7.819], [-2.51, 6.797, -7.812], [-5.042, 3.248, -7.821], [-3.772, 4.765, -7.816], [-2.5, 3.242, -7.815], [-3.772, 1.199, -7.81], [-8.808, 4.757, -7.806], [-5.028, 6.21, -6.9], [-6.286, 5.357, -6.902], [-7.545, 2.658, -6.899], [-1.248, 1.801, -6.899], [-5.032, 2.656, -6.904], [-6.29, 1.803, -6.895], [-7.544, 6.212, -6.899], [-2.51, 6.208, -6.892], [-3.77, 5.355, -6.898], [-2.508, 2.653, -6.894], [-8.804, 5.358, -6.892], [-3.771, 1.802, -6.899], [-2.509, -0.001, -5.667], [-7.543, 3.567, -5.668], [-5.028, 0.003, -5.668], [-1.251, 0.887, -5.668], [-5.032, 3.564, -5.671], [-6.29, 0.886, -5.668], [-6.286, 4.45, -5.668], [-7.547, 0.001, -5.666], [-2.509, 3.568, -5.666], [-3.772, 4.445, -5.666], [-8.801, 4.446, -5.664], [-3.766, 0.886, -5.672], [-5.034, 6.227, -4.405], [-7.547, 2.672, -4.409], [-2.517, 6.229, -4.404], [-7.55, 6.23, -4.407], [-6.294, 5.338, -4.405], [-5.03, 2.673, -4.408], [-3.771, 1.778, -4.407], [-2.511, 2.672, -4.407], [-1.252, 1.779, -4.407], [-3.775, 5.337, -4.406], [-6.288, 1.78, -4.407], [-8.81, 5.34, -4.406], [-7.553, 3.561, -3.147], [-1.259, 0.89, -3.147], [-5.036, 0.0, -3.147], [-8.812, 4.451, -3.147], [-5.036, 3.561, -3.147], [-6.294, 0.89, -3.147], [-2.518, 0.0, -3.147], [-6.294, 4.451, -3.147], [-2.518, 3.561, -3.147], [-3.777, 0.89, -3.147], [0.0, 0.0, -3.147], [-3.777, 4.451, -3.147], [-6.294, 5.341, -1.888], [-7.553, 2.67, -1.888], [-3.777, 1.78, -1.888], [-7.553, 6.231, -1.888], [-3.777, 5.341, -1.888], [-5.036, 2.67, -1.888], [-1.259, 1.78, -1.888], [-5.036, 6.231, -1.888], [-8.812, 5.341, -1.888], [-2.518, 2.67, -1.888], [-6.294, 1.78, -1.888], [-2.518, 6.231, -1.888], [-2.518, 0.0, -0.629], [-6.294, 4.451, -0.629], [-2.518, 3.561, -0.629], [-3.777, 0.89, -0.629], [-7.553, 0.0, -0.629], [-3.777, 4.451, -0.629], [-7.553, 3.561, -0.629], [-1.259, 0.89, -0.629], [-5.036, 0.0, -0.629], [-8.812, 4.451, -0.629], [-5.036, 3.561, -0.629], [-6.294, 0.89, -0.629], [-1.259, 1.78, 0.629], [-5.036, 6.231, 0.629], [-8.812, 5.341, 0.629], [-2.518, 2.67, 0.629], [-6.294, 1.78, 0.629], [-2.518, 6.231, 0.629], [-6.294, 5.341, 0.629], [-7.553, 2.67, 0.629], [-3.777, 1.78, 0.629], [-7.553, 6.231, 0.629], [-3.777, 5.341, 0.629], [-5.036, 2.67, 0.629], [-7.553, 3.561, 1.888], [-1.259, 0.89, 1.888], [-5.036, 0.0, 1.888], [-8.812, 4.451, 1.888], [-5.036, 3.561, 1.888], [-6.294, 0.89, 1.888], [-2.518, 0.0, 1.888], [-6.294, 4.451, 1.888], [-2.518, 3.561, 1.888], [-3.777, 0.89, 1.888], [0.0, 0.0, 1.888], [-3.777, 4.451, 1.888], [-6.294, 5.341, 3.147], [-7.553, 2.67, 3.147], [-3.777, 1.78, 3.147], [-7.553, 6.231, 3.147], [-3.777, 5.341, 3.147], [-5.036, 2.67, 3.147], [-1.259, 1.78, 3.147], [-5.036, 6.231, 3.147], [-8.812, 5.341, 3.147], [-2.518, 2.67, 3.147], [-6.294, 1.78, 3.147], [-2.518, 6.231, 3.147], [-5.038, 3.563, 4.406], [-7.552, 3.561, 4.407], [-8.811, 4.45, 4.404], [-3.775, 4.451, 4.408], [-6.295, 4.454, 4.406], [-2.516, 3.56, 4.407], [-6.295, 0.894, 4.405], [-3.778, 0.893, 4.407], [-2.52, 0.003, 4.404], [-7.551, -0.0, 4.411], [-1.258, 0.89, 4.406], [-5.038, 0.004, 4.404], [-5.034, 2.673, 5.667], [-6.294, 5.339, 5.668], [-7.552, 2.67, 5.665], [-8.812, 5.34, 5.663], [-2.516, 2.668, 5.664], [-3.781, 5.337, 5.668], [-6.293, 1.781, 5.665], [-2.521, 6.226, 5.667], [-5.036, 6.235, 5.665], [-1.257, 1.779, 5.665], [-3.777, 1.781, 5.666], [-7.552, 6.234, 5.664], [-6.294, 4.446, 6.925], [-1.259, 0.89, 6.922], [-10.073, 7.12, 6.923], [-6.296, 0.89, 6.924], [-2.515, -0.002, 6.927], [-8.812, 4.448, 6.92], [-7.555, 3.556, 6.926], [-3.773, 4.45, 6.926], [-3.773, 0.889, 6.923], [-2.517, 3.556, 6.923], [-5.032, 3.56, 6.927], [-7.553, 7.123, 6.925], [-1.258, 1.78, 8.184], [-6.294, 1.78, 8.188], [-5.036, 6.231, 8.19], [-2.517, 6.228, 8.187], [-3.778, 1.78, 8.187], [-3.777, 5.345, 8.184], [-7.553, 2.665, 8.188], [-8.81, 5.346, 8.179], [-6.294, 5.344, 8.184], [-5.037, 2.665, 8.187], [-2.518, 2.665, 8.184], [-7.551, 6.23, 8.187], [-2.519, 0.023, 9.417], [-1.259, 0.872, 9.418], [-6.292, 0.871, 9.421], [-3.777, 0.874, 9.423], [-3.777, 4.435, 9.417], [-7.554, 0.021, 9.416], [-5.033, 0.019, 9.419], [-7.552, 3.578, 9.417], [-6.296, 4.435, 9.417], [-2.518, 3.583, 9.412], [-8.81, 4.431, 9.408], [-5.037, 3.582, 9.414], [-6.29, 1.469, 10.334], [-1.264, 1.461, 10.338], [-3.774, 5.024, 10.337], [-2.526, 6.554, 10.337], [-7.553, 2.99, 10.337], [-5.033, 6.553, 10.338], [-6.295, 5.03, 10.333], [-3.774, 1.463, 10.343], [-5.037, 2.983, 10.328], [-7.542, 6.552, 10.338], [-2.514, 3.0, 10.336], [-8.81, 5.025, 10.325], [-5.014, 6.699, 13.161], [-2.881, 4.026, 13.399], [-1.286, 1.844, 13.423], [-2.469, 6.585, 13.894], [-7.872, 4.458, 13.911], [-6.516, 2.119, 14.693], [-7.285, 6.974, 14.592], [-5.27, 4.727, 14.908], [-3.836, 2.293, 15.13], [-1.992, 0.21, 15.754], [-2.788, 4.996, 16.009], [-1.125, 2.651, 16.135], [-6.855, 0.236, 16.493], [-7.646, 5.011, 16.723], [-5.818, 2.932, 17.082], [-4.325, 0.568, 17.437], [-4.952, 5.386, 17.69], [-3.088, 3.116, 17.878], [-1.558, 0.789, 18.322], [-2.265, 5.777, 18.666], [-8.116, 3.434, 18.927], [-6.32, 1.036, 19.179], [-7.127, 5.785, 19.393], [-5.41, 3.444, 19.696], [-3.57, 1.331, 19.984], [-4.622, 6.106, 20.384], [-2.709, 3.844, 20.652], [-0.79, 1.545, 20.82], [-9.41, 6.282, 21.298], [-7.587, 4.204, 21.612], [-5.83, 1.862, 21.881], [-6.613, 6.592, 22.159], [-4.844, 4.246, 22.335]]}}, {"contact_face": "(111)", "contact_strains_percent": [3.8, -1.2], "area_angstrom2": 53.8, "formula": "C180H24Ga28Ti16", "electron_barrier_eV": 4.86, "hole_barrier_eV": 0.44, "interface_energy_J_per_m2": 0.76, "k_mesh": [4, 4, 1], "largest_force_eV_per_angstrom": 0.184, "relaxation_settled": true, "thickest_mixed_layer_angstrom": 0.0, "contact_atoms": 44, "contact_atoms_over_3.6_angstrom_from_the_semiconductors": 44, "structure_from_the_learned_potential": {"lattice_angstrom": [[2.518, 7.121, 0.0], [-7.553, 0.0, 0.0], [3.996, 3.434, 37.431]], "species": ["Ti", "Ga", "Ga", "Ti", "Ti", "Ga", "Ti", "Ga", "Ga", "Ga", "Ga", "H", "H", "H", "H", "H", "H", "H", "H", "H", "H", "H", "H", "C", "C", "C", "C", "C", "C", "C", "C", "C", "C", "C", "C", "C", "C", "C", "C", "C", "C", "C", "C", "C", "C", "C", "C", "C", "C", "C", "C", "C", "C", "C", "C", "C", "C", "C", "C", "C", "C", "C", "C", "C", "C", "C", "C", "C", "C", "C", "C", "C", "C", "C", "C", "C", "C", "C", "C", "C", "C", "C", "C", "C", "C", "C", "C", "C", "C", "C", "C", "C", "C", "C", "C", "C", "C", "C", "C", "C", "C", "C", "C", "C", "C", "C", "C", "C", "C", "C", "C", "C", "C", "C", "C", "C", "C", "C", "C", "C", "C", "C", "C", "C", "C", "C", "C", "C", "C", "C", "C", "C", "C", "C", "C", "C", "C", "C", "C", "C", "C", "C", "C", "C", "C", "C", "C", "C", "C", "C", "C", "C", "C", "C", "C", "C", "C", "C", "C", "C", "C", "C", "C", "C", "C", "C", "C", "C", "C", "C", "C", "C", "C", "C", "C", "C", "C", "C", "C", "C", "C", "C", "C", "C", "C", "C", "C", "C", "C", "C", "C", "C", "C", "C", "C", "C", "C", "C", "C", "C", "C", "C", "C", "H", "H", "H", "H", "H", "H", "H", "H", "H", "H", "H", "H", "Ga", "Ga", "Ga", "Ti", "Ga", "Ti", "Ga", "Ti", "Ga", "Ti", "Ga", "Ga", "Ga", "Ti", "Ga", "Ti", "Ga", "Ti", "Ga", "Ti", "Ga", "Ga", "Ga", "Ti", "Ga", "Ti", "Ga", "Ti", "Ga", "Ti", "Ga", "Ga", "Ga"], "cartesian_positions_angstrom": [[-2.956, 1.358, -16.157], [-5.6, 0.404, -15.843], [-0.996, 5.761, -15.103], [1.75, 6.904, -15.17], [-3.759, 4.876, -14.95], [1.163, 4.285, -14.322], [-1.574, 3.033, -14.276], [-4.281, 2.532, -13.841], [0.63, 1.767, -13.611], [-2.601, 0.645, -13.465], [-2.708, 6.889, -13.269], [-3.777, 1.208, -10.325], [-1.262, 1.205, -10.323], [-3.769, 4.766, -10.332], [-2.521, 6.804, -10.319], [-5.035, 3.249, -10.328], [-1.261, 4.769, -10.325], [-2.514, 3.249, -10.32], [1.257, 4.764, -10.322], [-6.294, 1.204, -10.32], [-0.004, 6.807, -10.324], [-5.036, 6.81, -10.328], [0.006, 3.25, -10.319], [-3.777, 1.8, -9.408], [-1.261, 1.799, -9.406], [-1.258, 5.362, -9.407], [-3.776, 5.357, -9.412], [-2.519, 2.652, -9.406], [-2.519, 6.21, -9.403], [-5.035, 2.654, -9.41], [0.001, 6.213, -9.407], [-5.033, 6.214, -9.412], [1.261, 5.361, -9.408], [-6.293, 1.801, -9.406], [-0.0, 2.652, -9.405], [-3.777, 0.891, -8.177], [-2.516, 3.563, -8.177], [-3.775, 4.449, -8.179], [-2.518, 0.004, -8.176], [-1.257, 4.449, -8.176], [-5.034, 0.001, -8.175], [-5.036, 3.565, -8.179], [-1.257, 0.888, -8.177], [-5.036, 7.12, -8.179], [1.258, 4.451, -8.178], [-6.295, 0.887, -8.177], [0.002, 3.562, -8.176], [-2.518, 6.231, -6.916], [-3.778, 1.782, -6.917], [-5.036, 2.672, -6.919], [-3.775, 5.34, -6.917], [-1.26, 5.342, -6.916], [-6.292, 1.779, -6.917], [-0.001, 6.232, -6.918], [-2.517, 2.669, -6.917], [1.257, 5.342, -6.917], [0.002, 2.669, -6.916], [-5.036, 6.23, -6.918], [-1.257, 1.779, -6.918], [-3.777, 4.448, -5.662], [-2.517, 0.003, -5.662], [-2.518, 3.56, -5.66], [-7.553, 0.003, -5.662], [-6.294, 0.89, -5.66], [-1.259, 0.891, -5.659], [1.257, 4.448, -5.663], [-5.036, 3.561, -5.66], [-1.259, 4.448, -5.662], [-5.035, 0.003, -5.662], [-0.001, 3.56, -5.659], [-3.776, 0.89, -5.661], [-3.776, 5.34, -4.405], [-2.516, 6.232, -4.406], [1.259, 5.34, -4.406], [0.001, 6.233, -4.406], [-1.257, 5.34, -4.405], [-5.035, 6.232, -4.405], [-3.776, 1.78, -4.404], [-5.035, 2.67, -4.404], [-6.293, 1.779, -4.403], [0.002, 2.67, -4.403], [-2.518, 2.67, -4.403], [-1.258, 1.781, -4.402], [-2.518, 0.0, -3.147], [-1.259, 4.451, -3.147], [-2.518, 3.561, -3.147], [-3.777, 0.89, -3.147], [-7.553, 0.0, -3.147], [1.259, 4.451, -3.147], [0.0, 3.561, -3.147], [-1.259, 0.89, -3.147], [-5.036, 0.0, -3.147], [-3.777, 4.451, -3.147], [-5.036, 3.561, -3.147], [-6.294, 0.89, -3.147], [-1.259, 1.78, -1.888], [0.0, 6.231, -1.888], [-1.259, 5.341, -1.888], [-2.518, 2.67, -1.888], [-6.294, 1.78, -1.888], [-5.036, 6.231, -1.888], [1.259, 5.341, -1.888], [0.0, 2.67, -1.888], [-3.777, 1.78, -1.888], [-2.518, 6.231, -1.888], [-3.777, 5.341, -1.888], [-5.036, 2.67, -1.888], [0.0, 3.561, -0.629], [-1.259, 0.89, -0.629], [-2.518, 0.0, -0.629], [-1.259, 4.451, -0.629], [-5.036, 3.561, -0.629], [-6.294, 0.89, -0.629], [0.0, 0.0, -0.629], [1.259, 4.451, -0.629], [-2.518, 3.561, -0.629], [-3.777, 0.89, -0.629], [-5.036, 0.0, -0.629], [-3.777, 4.451, -0.629], [1.259, 5.341, 0.629], [0.0, 2.67, 0.629], [-1.259, 1.78, 0.629], [0.0, 6.231, 0.629], [-3.777, 5.341, 0.629], [-5.036, 2.67, 0.629], [-6.294, 1.78, 0.629], [-5.036, 6.231, 0.629], [-1.259, 5.341, 0.629], [-2.518, 2.67, 0.629], [-3.777, 1.78, 0.629], [-2.518, 6.231, 0.629], [-7.553, 0.0, 1.888], [1.259, 4.451, 1.888], [0.0, 3.561, 1.888], [-1.259, 0.89, 1.888], [-5.036, 0.0, 1.888], [-3.777, 4.451, 1.888], [-5.036, 3.561, 1.888], [-6.294, 0.89, 1.888], [-2.518, 0.0, 1.888], [-1.259, 4.451, 1.888], [-2.518, 3.561, 1.888], [-3.777, 0.89, 1.888], [-6.294, 1.78, 3.147], [-5.036, 6.231, 3.147], [1.259, 5.341, 3.147], [0.0, 2.67, 3.147], [-3.777, 1.78, 3.147], [-2.518, 6.231, 3.147], [-3.777, 5.341, 3.147], [-5.036, 2.67, 3.147], [-1.259, 1.78, 3.147], [0.0, 6.231, 3.147], [-1.259, 5.341, 3.147], [-2.518, 2.67, 3.147], [-1.261, 0.891, 4.405], [-5.038, -0.0, 4.405], [-5.036, 3.56, 4.404], [-1.258, 4.451, 4.404], [0.001, 3.56, 4.403], [-2.52, -0.001, 4.404], [-2.517, 3.561, 4.403], [-3.779, 0.891, 4.404], [1.259, 4.452, 4.405], [-7.556, -0.001, 4.404], [-3.776, 4.451, 4.404], [-6.297, 0.892, 4.405], [-1.26, 1.782, 5.663], [-5.038, 2.673, 5.664], [-2.522, 6.23, 5.663], [-0.003, 6.232, 5.663], [-6.297, 1.782, 5.663], [1.256, 5.341, 5.664], [-3.78, 1.782, 5.662], [-1.262, 5.341, 5.662], [-5.038, 6.232, 5.663], [-0.002, 2.672, 5.661], [-2.52, 2.672, 5.662], [-3.781, 5.34, 5.663], [-6.294, 0.889, 6.923], [-1.262, 4.449, 6.923], [-1.259, 0.886, 6.923], [-3.776, 0.889, 6.921], [-2.52, 3.562, 6.923], [-7.552, 0.003, 6.924], [-5.039, 3.565, 6.925], [-0.003, 3.563, 6.921], [-2.518, 7.125, 6.922], [-2.518, 0.002, 6.923], [-3.779, 4.446, 6.92], [1.255, 4.448, 6.924], [-0.004, 2.653, 8.15], [-1.26, 5.363, 8.149], [-0.001, 6.215, 8.154], [-5.039, 6.21, 8.152], [-3.782, 1.801, 8.152], [-6.297, 1.803, 8.149], [-2.522, 2.652, 8.154], [-1.263, 1.802, 8.149], [-5.039, 2.654, 8.152], [-2.521, 6.212, 8.15], [-3.778, 5.359, 8.15], [1.255, 5.36, 8.153], [-0.004, 3.253, 9.063], [-1.257, 1.201, 9.06], [-1.262, 4.768, 9.067], [-5.042, 6.807, 9.068], [-6.296, 1.21, 9.066], [-2.52, 3.245, 9.072], [-3.776, 1.21, 9.07], [-5.034, 3.249, 9.069], [-0.003, 6.802, 9.075], [-2.528, 6.801, 9.07], [-3.779, 4.766, 9.069], [1.246, 4.76, 9.067], [-1.395, 4.946, 11.85], [-4.561, 3.963, 12.102], [0.394, 3.122, 12.217], [-2.343, 2.56, 12.605], [-5.069, 1.366, 12.673], [-0.138, 0.788, 13.335], [-0.344, 6.994, 13.291], [-3.119, 5.875, 13.591], [1.64, 5.281, 13.937], [-0.95, 4.266, 14.481], [-3.723, 3.444, 14.723], [-6.498, 2.6, 14.904], [-1.805, 1.717, 15.199], [-4.582, 0.869, 15.425], [-4.648, 6.961, 15.76], [0.184, 6.361, 16.14], [-2.614, 5.35, 16.4], [-5.381, 4.32, 16.619], [-0.532, 3.674, 17.037], [-3.146, 2.677, 17.361], [-5.934, 1.835, 17.626], [-1.211, 0.97, 17.863], [-4.026, 0.122, 18.105], [-4.306, 6.406, 18.394], [0.636, 5.411, 18.699], [-2.072, 4.781, 19.105], [-4.83, 3.73, 19.364], [-0.079, 2.702, 19.545], [-2.804, 2.113, 19.998], [-5.378, 1.086, 20.312], [-0.626, 0.236, 20.562], [-0.931, 6.507, 20.848], [-3.725, 5.626, 21.051]]}, "structure_relaxed_in_r2scan": {"lattice_angstrom": [[2.518, 7.121, 0.0], [-7.553, 0.0, 0.0], [3.998, 3.419, 37.266]], "species": ["Ti", "Ga", "Ga", "Ti", "Ti", "Ga", "Ti", "Ga", "Ga", "Ga", "Ga", "H", "H", "H", "H", "H", "H", "H", "H", "H", "H", "H", "H", "C", "C", "C", "C", "C", "C", "C", "C", "C", "C", "C", "C", "C", "C", "C", "C", "C", "C", "C", "C", "C", "C", "C", "C", "C", "C", "C", "C", "C", "C", "C", "C", "C", "C", "C", "C", "C", "C", "C", "C", "C", "C", "C", "C", "C", "C", "C", "C", "C", "C", "C", "C", "C", "C", "C", "C", "C", "C", "C", "C", "C", "C", "C", "C", "C", "C", "C", "C", "C", "C", "C", "C", "C", "C", "C", "C", "C", "C", "C", "C", "C", "C", "C", "C", "C", "C", "C", "C", "C", "C", "C", "C", "C", "C", "C", "C", "C", "C", "C", "C", "C", "C", "C", "C", "C", "C", "C", "C", "C", "C", "C", "C", "C", "C", "C", "C", "C", "C", "C", "C", "C", "C", "C", "C", "C", "C", "C", "C", "C", "C", "C", "C", "C", "C", "C", "C", "C", "C", "C", "C", "C", "C", "C", "C", "C", "C", "C", "C", "C", "C", "C", "C", "C", "C", "C", "C", "C", "C", "C", "C", "C", "C", "C", "C", "C", "C", "C", "C", "C", "C", "C", "C", "C", "C", "C", "C", "C", "C", "C", "C", "H", "H", "H", "H", "H", "H", "H", "H", "H", "H", "H", "H", "Ga", "Ga", "Ga", "Ti", "Ga", "Ti", "Ga", "Ti", "Ga", "Ti", "Ga", "Ga", "Ga", "Ti", "Ga", "Ti", "Ga", "Ti", "Ga", "Ti", "Ga", "Ga", "Ga", "Ti", "Ga", "Ti", "Ga", "Ti", "Ga", "Ti", "Ga", "Ga", "Ga"], "cartesian_positions_angstrom": [[-2.973, 1.336, -16.003], [-5.593, 0.424, -15.727], [-0.99, 5.786, -14.956], [1.804, 6.92, -14.954], [-3.758, 4.883, -14.818], [1.135, 4.372, -14.1], [-1.595, 3.011, -14.096], [-4.289, 2.523, -13.663], [0.65, 1.865, -13.54], [-2.625, 0.618, -13.334], [-2.805, 6.94, -13.201], [-3.773, 1.202, -10.337], [-1.263, 1.2, -10.338], [-3.777, 4.76, -10.337], [-2.523, 6.807, -10.333], [-5.033, 3.243, -10.336], [-1.263, 4.766, -10.338], [-2.518, 3.243, -10.339], [1.253, 4.769, -10.336], [-6.293, 1.202, -10.332], [-0.008, 6.808, -10.336], [-5.036, 6.803, -10.337], [0.001, 3.241, -10.333], [-3.774, 1.794, -9.418], [-1.261, 1.795, -9.42], [-1.263, 5.359, -9.421], [-3.777, 5.356, -9.42], [-2.517, 2.652, -9.42], [-2.522, 6.213, -9.416], [-5.034, 2.649, -9.419], [-0.005, 6.214, -9.418], [-5.035, 6.21, -9.419], [1.255, 5.361, -9.418], [-6.294, 1.796, -9.414], [-0.001, 2.647, -9.416], [-3.778, 0.885, -8.187], [-2.519, 3.562, -8.19], [-3.778, 4.445, -8.19], [-2.518, 0.003, -8.187], [-1.261, 4.446, -8.19], [-5.037, 0.003, -8.184], [-5.037, 3.562, -8.189], [-1.26, 0.886, -8.187], [-5.038, 7.123, -8.188], [1.258, 4.448, -8.187], [-6.296, 0.885, -8.184], [-0.0, 3.562, -8.188], [-2.514, 6.228, -6.924], [-3.781, 1.778, -6.926], [-5.04, 2.671, -6.925], [-3.772, 5.337, -6.926], [-1.255, 5.337, -6.926], [-6.298, 1.78, -6.924], [0.001, 6.232, -6.924], [-2.522, 2.67, -6.927], [1.261, 5.341, -6.925], [-0.004, 2.67, -6.925], [-5.031, 6.229, -6.925], [-1.263, 1.78, -6.924], [-3.778, 4.449, -5.667], [-2.518, 0.0, -5.666], [-2.519, 3.559, -5.667], [-7.552, -0.003, -5.667], [-6.295, 0.888, -5.667], [-1.258, 0.888, -5.667], [1.256, 4.451, -5.666], [-5.038, 3.561, -5.667], [-1.261, 4.449, -5.666], [-5.035, -0.001, -5.668], [-0.0, 3.56, -5.666], [-3.778, 0.89, -5.667], [-3.779, 5.34, -4.408], [-2.522, 6.231, -4.409], [1.255, 5.341, -4.408], [-0.005, 6.232, -4.408], [-1.262, 5.341, -4.408], [-5.039, 6.23, -4.407], [-3.773, 1.781, -4.41], [-5.034, 2.67, -4.408], [-6.291, 1.779, -4.41], [0.003, 2.669, -4.408], [-2.515, 2.67, -4.408], [-1.255, 1.781, -4.409], [-2.518, 0.0, -3.147], [-1.259, 4.451, -3.147], [-2.518, 3.561, -3.147], [-3.777, 0.89, -3.147], [-7.553, 0.0, -3.147], [1.259, 4.451, -3.147], [0.0, 3.561, -3.147], [-1.259, 0.89, -3.147], [-5.036, 0.0, -3.147], [-3.777, 4.451, -3.147], [-5.036, 3.561, -3.147], [-6.294, 0.89, -3.147], [-1.259, 1.78, -1.888], [0.0, 6.231, -1.888], [-1.259, 5.341, -1.888], [-2.518, 2.67, -1.888], [-6.294, 1.78, -1.888], [-5.036, 6.231, -1.888], [1.259, 5.341, -1.888], [0.0, 2.67, -1.888], [-3.777, 1.78, -1.888], [-2.518, 6.231, -1.888], [-3.777, 5.341, -1.888], [-5.036, 2.67, -1.888], [0.0, 3.561, -0.629], [-1.259, 0.89, -0.629], [-2.518, 0.0, -0.629], [-1.259, 4.451, -0.629], [-5.036, 3.561, -0.629], [-6.294, 0.89, -0.629], [0.0, 0.0, -0.629], [1.259, 4.451, -0.629], [-2.518, 3.561, -0.629], [-3.777, 0.89, -0.629], [-5.036, 0.0, -0.629], [-3.777, 4.451, -0.629], [1.259, 5.341, 0.629], [0.0, 2.67, 0.629], [-1.259, 1.78, 0.629], [0.0, 6.231, 0.629], [-3.777, 5.341, 0.629], [-5.036, 2.67, 0.629], [-6.294, 1.78, 0.629], [-5.036, 6.231, 0.629], [-1.259, 5.341, 0.629], [-2.518, 2.67, 0.629], [-3.777, 1.78, 0.629], [-2.518, 6.231, 0.629], [-7.553, 0.0, 1.888], [1.259, 4.451, 1.888], [0.0, 3.561, 1.888], [-1.259, 0.89, 1.888], [-5.036, 0.0, 1.888], [-3.777, 4.451, 1.888], [-5.036, 3.561, 1.888], [-6.294, 0.89, 1.888], [-2.518, 0.0, 1.888], [-1.259, 4.451, 1.888], [-2.518, 3.561, 1.888], [-3.777, 0.89, 1.888], [-6.294, 1.78, 3.147], [-5.036, 6.231, 3.147], [1.259, 5.341, 3.147], [0.0, 2.67, 3.147], [-3.777, 1.78, 3.147], [-2.518, 6.231, 3.147], [-3.777, 5.341, 3.147], [-5.036, 2.67, 3.147], [-1.259, 1.78, 3.147], [0.0, 6.231, 3.147], [-1.259, 5.341, 3.147], [-2.518, 2.67, 3.147], [-1.26, 0.891, 4.408], [-5.035, -0.0, 4.409], [-5.034, 3.56, 4.408], [-1.258, 4.453, 4.407], [0.002, 3.562, 4.407], [-2.517, 0.0, 4.409], [-2.516, 3.56, 4.407], [-3.776, 0.89, 4.408], [1.261, 4.451, 4.407], [-7.552, 0.003, 4.407], [-3.776, 4.452, 4.41], [-6.293, 0.89, 4.408], [-1.256, 1.781, 5.667], [-5.03, 2.67, 5.667], [-2.514, 6.23, 5.668], [0.003, 6.234, 5.669], [-6.29, 1.781, 5.666], [1.261, 5.34, 5.666], [-3.772, 1.778, 5.669], [-1.253, 5.341, 5.666], [-5.034, 6.233, 5.666], [0.004, 2.672, 5.666], [-2.516, 2.671, 5.667], [-3.774, 5.342, 5.667], [-6.293, 0.889, 6.929], [-1.257, 4.448, 6.927], [-1.256, 0.891, 6.931], [-3.775, 0.886, 6.931], [-2.514, 3.564, 6.928], [-7.553, 0.006, 6.929], [-5.034, 3.563, 6.927], [0.002, 3.565, 6.929], [-2.517, 7.123, 6.93], [-2.513, 0.005, 6.934], [-3.775, 4.446, 6.928], [1.262, 4.448, 6.93], [0.004, 2.655, 8.161], [-1.252, 5.361, 8.152], [0.006, 6.214, 8.166], [-5.032, 6.214, 8.163], [-3.772, 1.8, 8.16], [-6.291, 1.798, 8.162], [-2.514, 2.654, 8.16], [-1.255, 1.8, 8.164], [-5.032, 2.649, 8.155], [-2.513, 6.21, 8.162], [-3.775, 5.359, 8.158], [1.263, 5.358, 8.163], [0.003, 3.25, 9.078], [-1.251, 1.206, 9.081], [-1.252, 4.763, 9.068], [-5.034, 6.805, 9.083], [-6.287, 1.208, 9.08], [-2.508, 3.252, 9.076], [-3.774, 1.208, 9.077], [-5.033, 3.247, 9.07], [0.002, 6.805, 9.085], [-2.51, 6.801, 9.081], [-3.773, 4.767, 9.076], [1.259, 4.765, 9.081], [-1.361, 4.962, 11.866], [-4.593, 3.843, 12.103], [0.372, 3.064, 12.13], [-2.318, 2.601, 12.594], [-5.041, 1.285, 12.615], [-0.146, 0.782, 13.392], [-0.346, 7.012, 13.288], [-3.138, 5.86, 13.607], [1.643, 5.32, 13.833], [-0.935, 4.276, 14.456], [-3.711, 3.431, 14.709], [-6.477, 2.643, 14.836], [-1.807, 1.731, 15.192], [-4.595, 0.885, 15.423], [-4.647, 6.976, 15.781], [0.179, 6.356, 16.137], [-2.622, 5.341, 16.39], [-5.384, 4.341, 16.578], [-0.534, 3.673, 17.022], [-3.149, 2.678, 17.366], [-5.926, 1.854, 17.627], [-1.232, 0.959, 17.879], [-4.039, 0.139, 18.092], [-4.301, 6.421, 18.397], [0.647, 5.389, 18.684], [-2.053, 4.791, 19.083], [-4.824, 3.741, 19.351], [-0.078, 2.697, 19.521], [-2.81, 2.126, 19.998], [-5.376, 1.098, 20.312], [-0.617, 0.222, 20.581], [-0.931, 6.506, 20.857], [-3.733, 5.619, 21.034]]}}], "notes_on_the_results": {"notes": ["at hole barriers under 0.59 eV the Fermi level is inside r²SCAN's own valence band, whose holes may hold the barrier up", "the search could add or remove atoms at the chemical potentials given, as if from a reservoir, and the interface energy includes what that gained; had the two crystals been their only source, with pure elements left over, the same cells would give 1.02 J/m², or less if those elements reacted in turn"]}, "run_times": ["structure search with the learned potential PET-MAD, 2 runs (236 to 248 atoms): 1,436 to 1,553 s each on 16 vCPUs (AMD EPYC, Intel Xeon).", "r²SCAN relaxation in our DFT code, 2 runs (236 to 248 atoms): 245 to 326 s each on 16 vCPUs (AMD EPYC).", "r²SCAN single point in our DFT code, 2 runs (236 to 248 atoms): 502 to 820 s each on 16 vCPUs (AMD EPYC)."]}